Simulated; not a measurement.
{"formula": "Rb2InCrBr6", "space_group": "Fm-3m", "property": "refractive index and optical absorption", "method": {"name": "r²SCAN+U+rVV10 by independent particles, moved to HSE06's gap, without excitons, local fields, phonons or spin–orbit coupling", "program": "dft", "known_error": "We have no test on magnets, and in our tests on 54 other crystals with direct gaps over 1.2 eV, it missed the refractive index measured below the gap by 3% on average."}, "notes": ["Spin–orbit coupling, which is left out, may change the gap and this spectrum.", "HSE06 can hold up moments and open a false gap in a compound that is really a metal, as many with one d electron or a mixed valence are.", "The onsets share the error of HSE06's gap. In our tests on 44 magnetic insulators of 3d metals, HSE06 missed the measured gap, mostly an edge of absorption, by 0.7 eV on average, and was usually too wide.", "The remaining notes are on the crystal's structure and ground state.", "In our tests on five chlorides and bromides, the gap in r²SCAN with a U was up to 1.5 eV too narrow.", "r²SCAN+U+rVV10 can choose the wrong magnetic order, or give one to a crystal that really has none."], "caution": "Some of these results are doubtful; see the notes after them.", "values": {"refractive_index_at_long_wavelengths": 3.38, "electronic_permittivity": 11.7, "refractive_index_at_589_nm": 0.76, "abbe_number": null, "onset_of_direct_absorption_at_1_per_μm_eV": 0.67, "onset_above_band_gap_eV": 0.01, "onset_of_direct_absorption_at_10_per_μm_eV": 0.8, "direct_absorption_at_589_nm_per_μm": 40, "efficiency_of_an_ideal_solar_cell_0.5_μm_thick_by_direct_absorption_percent": 21.3}, "structure": {"cell": {"a": 10.915}, "sites": [["Rb", "8c", 0.25, 0.25, 0.25], ["In", "4a", 0, 0, 0], ["Cr", "4b", 0.5, 0.5, 0.5], ["Br", "24e", 0.2656, 0, 0]], "relaxed_in": "r²SCAN+U+rVV10 (U = 1 eV on Cr)", "starting_structure": "a calculated one from the Alexandria database"}, "ground_state": {"method": "r²SCAN+U+rVV10", "program": "dft", "energy_above_hull_meV_per_atom": 53, "magnetic_order": "antiferromagnetic"}, "notes_on_the_results": {"notes": ["Those differ slightly, which adds to the error of any difference between the runs, and can by itself fail a check.", "Every transition is moved up by 0.37 eV, which makes the least direct gap 0.67 eV, as in HSE06. That is also its band gap, to within 0.02 eV.", "The transition across r²SCAN+U+rVV10's least direct gap is allowed: its Kane energy 2|p|²/m is 3.23 eV, as a mean over polarisations. That is summed over the 2 transitions within about 0.03 eV of the lowest.", "Some polarisation reaches 1 per μm at 0.67 eV, and at 0.97 eV all of them do, a spread of 0.30 eV.", "Up to 8 eV, the mean ε₂, smoothed by 0.1 eV, has peaks of 18 at 1.0 eV, 7.6 at 1.8 eV, 1.9 at 3.6 eV and 2.9 at 5.6 eV.", "Light of 589 nm lies above the direct gap, so the index there is the real part of a complex one, which we haven't tested and which can change fast with the wavelength. The mean index doesn't rise from 656 nm to 486, where it is 1.52 and 1.04, so it has no Abbe number.", "The mean indices, the absorption, its onsets and the efficiency are from n and k averaged over the three principal polarisations, whose permittivities are the eigenvalues of the complex tensor. The electronic permittivity is the mean of those eigenvalues in the static limit, and so needn't be the mean index squared. At 589 nm the three polarisations have indices of 0.36, 0.36 and 1.54, and coefficients 4πk/λ of 23, 23 and 73 per μm. The onsets that are given for single polarisations are for linear ones, which needn't be these. Where the polarisations differ much, a real film or powder can be far from their mean, depending on its grains' size and orientation. Strong transitions at lower photon energies push at least one polarisation's ε₁ near or below zero there. Local fields and those transitions' lifetimes would move and weaken that resonance, so the values at this wavelength are only rough.", "Sunlight (AM1.5G) offers 61.1 mA/cm² above the band gap of 0.66 eV, of which a film 500 nm thick on a mirror, with no reflection at its front, absorbs 60.0. With only the radiative loss of a perfect absorber with that gap, a film's efficiency would be 21.3%. That is as uncertain as the absorption near the edge.", "The shift exceeds the gap that it corrects, so the strength of the absorption near the edge is uncertain. Where that absorption is strong, the index is uncertain too, even at long wavelengths. In a magnet one shift for all transitions is crude, and those within an ion's own shell, which colour many such crystals, are missing. Its magnetic order, with its orbitals, has less symmetry than the given structure, and so adds to any difference between polarisations. Domains, or warmth, would average that part out.", "The order of its spins splits polarisations that the given structure makes alike, so the spread of the onsets is unsure, and the birefringence may owe something to that order.", "The remaining notes are on the crystal's structure and ground state.", "In its magnetic order, a distortion strains the crystal by up to 0.3% and shifts atoms by up to 0.01 Å, which is averaged out in the structure that is given."]}, "run_times": {"this_property": ["HSE06 single point with band energies, 2 runs (20 atoms, 16 k-points, spin-polarised): 66 s (bands at 3 k-points) and 1.7 min (bands at 4 k-points) on 16 vCPUs (Intel Xeon).", "HSE06 single point with band energies (20 atoms, 16 k-points, bands at 4 k-points, spin-polarised): 57 s on 32 vCPUs (Intel Xeon).", "PBEsol+U single point, 3 runs (20 atoms, 4 k-points, spin-polarised): 24 to 25 s each on 4 vCPUs (Intel Xeon), summing to 73 s.", "PBEsol+U search for the lowest filling of the orbitals (20 atoms, 4 k-points, spin-polarised, light settings): 2.7 min on 4 vCPUs (Intel Xeon).", "PBEsol+U single point, 3 runs (20 atoms, 4 k-points, spin-polarised): 12 to 13 s each on 4 vCPUs (Intel Xeon), summing to 37 s.", "r²SCAN+U+rVV10 single point with independent-particle optics (20 atoms, 64 k-points, 209 bands, k·p interpolation between the k-points, spin-polarised): 98 s on 16 vCPUs (Intel Xeon).", "r²SCAN+U+rVV10 single point with independent-particle optics (20 atoms, 64 k-points, 1 k-point for the optics, 37 empty bands, spin-polarised): 51 s on 16 vCPUs (Intel Xeon).", "Together these used 2.2 vCPU-hours."]}}